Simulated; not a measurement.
{"formula": "K2MoF6", "space_group": "P-3m1", "property": "electric field gradients and quadrupole couplings", "method": {"name": "r²SCAN+U (U = 2.7 eV on Mo)", "program": "dft", "known_error": "In our tests on 74 crystals, none a known magnet or with a U, 83 quadrupole couplings lay typically 10% from the measured ones, but small ones can be far off, and in four salts with nearly degenerate d orbitals Fe's Mössbauer splittings were mostly 1.6 to 3 times too large."}, "notes": ["The gradients are for atoms at rest. Vzz is the tensor's principal value of largest size. A coupling is the size of eQVzz/h, for the isotope's tabulated quadrupole moment Q (Stone, IAEA, INDC(NDS)-0833, 2021).", "The gradients are those of the magnetic state, whose order, uneven filling of the orbitals or slight distortion can give a site a gradient or an asymmetry that the structure's symmetry forbids. Where it makes a site's atoms differ, the largest is given. An NQR line leaves out the hyperfine field of that order, which would split it.", "The remaining notes are on the crystal's structure and ground state.", "The gap in r²SCAN+U may be too narrow, but a U on Mo or W can also open a gap in a crystal that is really a metal.", "r²SCAN+U can choose the wrong magnetic order, or give one to a crystal that really has none."], "caution": "The crystal's structure or ground state is in some doubt; see the notes after the results.", "values": {"sites": {"K": {"Vzz_1e21_V_per_m2": -0.36, "asymmetry": 0.0, "Vzz_axis": "along c", "isotope": "39K", "quadrupole_coupling_size_MHz": 0.529, "highest_NQR_line_MHz": 0.265}, "Mo": {"Vzz_1e21_V_per_m2": 20.1, "asymmetry": 0.0, "isotope": "95Mo", "quadrupole_coupling_size_MHz": 10.7, "highest_NQR_line_MHz": 3.21}, "F": {"Vzz_1e21_V_per_m2": 7.36, "asymmetry": 0.34}}}, "structure": {"cell": {"a": 5.803, "c": 4.653}, "sites": [["K", "2d", "1/3", "2/3", 0.3002], ["Mo", "1a", 0, 0, 0], ["F", "6i", 0.1621, 0.8379, 0.7641]], "relaxed_in": "r²SCAN+U (U = 2.7 eV on Mo)", "starting_structure": "a calculated one, made by putting other elements into a structure from the Materials Project or the Crystallography Open Database and relaxing it with the learned potential PET-OMat"}, "ground_state": {"method": "r²SCAN+U", "program": "dft", "energy_above_hull_meV_per_atom": 0, "magnetic_order": "ferromagnetic", "kind_of_order_is_decided_in_this_method": false}, "notes_on_the_results": {"notes": ["The remaining notes are on the crystal's structure and ground state.", "The magnetic order is undecided, since the lowest states are too close to rank with confidence.", "The gap depends on the order: in r²SCAN+U and on the same k-points, another state, with opposed spins and no net moment, has a gap that is 0.08 eV wider.", "The electrons with a U may settle in several states, and this is the lowest that a search found in this cell."]}, "run_times": {"this_property": ["r²SCAN+U single point with electric field gradients (9 atoms, 384 k-points, spin-polarised): 30 s on 4 vCPUs (Intel Xeon)."]}}